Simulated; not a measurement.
{"formula": "BaSi4O9", "space_group": "P-6c2", "property": "point defect", "of": {"defect": "La on Ba's site"}, "method": {"name": "HSE06 supercell at one k-point, with the atoms relaxed from where r²SCAN left them after a search in PBEsol, and corrected for its size, with r²SCAN's changes of energy in a larger supercell of 224 atoms", "program": "VASP 6.6.1, with our DFT code for the band gap and the permittivities, and pydefect 0.10.1 for the correction", "known_error": "Twenty donors' levels were 0.13 eV from measured ones on average, but the eight deeper than 0.1 eV were 0.3 off and the worst 1.2; those tests had no larger supercell and no relaxation in the hybrid."}, "notes": ["Charges from +1 to −1 were calculated, in a supercell of 84 atoms whose images lie 11.3 Å apart. There, at one mean-value k-point, away from Γ, VASP relaxed ten defect structures with PBEsol, and then, with r²SCAN, the best at each charge that the defect held. A relaxation stops, often at its first step in the second functional, once it is predicted to gain under 4 meV more in the first or 8 meV in the second, and that gain is counted. One that runs out of steps may have up to 50 meV left. The size correction (after Kumagai and Oba) uses a static permittivity of 7.6 to 8.3 by axis.", "Where La has a partly filled d or f shell, its levels are less sure, since its starting structures and spins are r²SCAN's, and a hybrid too can misplace such a shell.", "Only the nearest neighbours are listed, so longer bonds may be left out.", "The remaining notes are on the crystal's structure and ground state.", "The gap in r²SCAN is typically 20 to 30% too narrow, by our tests."], "caution": "Some of these results are doubtful; see the notes after them.", "structure": {"cell": {"a": 6.511, "c": 9.376}, "sites": [["Ba", "2a", 0, 0, 0], ["Si", "2c", "1/3", "2/3", 0], ["Si", "6k", 0.4544, 0.0328, 0.25], ["O", "6k", 0.4024, 0.2567, 0.25], ["O", "12l", 0.1102, 0.4395, 0.107]], "relaxed_in": "r²SCAN", "starting_structure": "a calculated one from the Materials Project"}, "values": {"host_band_gap_eV": 6.19, "stable_charges": null, "transition_levels": [{"charges": "+1/0", "above_valence_band_eV": null, "below_conduction_band_eV": null}]}, "ground_state": {"method": "r²SCAN", "program": "our DFT code", "energy_above_hull_meV_per_atom": 9, "magnetic_order": "none"}, "notes_on_the_results": {"notes": ["VASP then relaxed the perfect cell and three of the defect's structures in HSE06, on the same lattice. The perfect cell's atoms moved by up to 0.01 Å, which gained 0.01 eV, and the defect's structures were given the same moves beforehand. The valence-band top is the perfect cell's highest level, moved by r²SCAN's step from its k-point to the true top, and the gap of 6.2 eV is HSE06's by our DFT code.", "The study in r²SCAN has these doubts. At a charge of 0 the electron settles on La, whose empty 4f levels r²SCAN puts too low, so that charge's energy and levels aren't settled. The hybrid started only from its structures, so a level beside a charge of 0 isn't settled here either.", "With r²SCAN, VASP also relaxed the states that are stable or nearly so in a larger supercell, of 224 atoms whose images lie 14.7 Å apart, and corrected them likewise. That changed their energies by +0.03 eV at +1, +0.05 eV at 0 and −0.20 eV at −1. HSE06 wasn't run in that cell, and its energies at those charges are given the same changes.", "As the Fermi level rises through the gap, the defect's charge seems to go from +1 to 0. (+1/0) isn't settled, and came out 4.86 eV above the valence-band top and 1.33 eV below the conduction-band bottom. No negative state was found to be stable in the gap (though the crossing (0/−1) lies only 0.09 eV inside the conduction band).", "Counting from the valence-band top, the study from r²SCAN's energies, in the same gap, has (+1/0) at 4.86 eV. Not all of that study's levels are settled.", "At a charge of +1, it has 12 O at 2.58 to 3.36 Å, where Ba had 12 O at 2.77 to 3.29 Å. At a charge of 0, with one unpaired electron and 79% of the atoms' spin on one La, it has 12 O at 2.62 to 3.41 Å, where Ba had 12 O at 2.77 to 3.29 Å.", "The defect's own relaxation in HSE06 gained 0.01 eV at +1, 0.01 eV at 0 and 0.01 eV at −1.", "The following capture's numbers are only for information, and aren't settled, since its level isn't. At a charge of 0 the defect can capture a hole from the valence-band top, which frees 4.86 eV. The atoms then move, by 3.3 amu^½ Å in mass-weighted distance, and give 0.81 eV to phonons, so the emission peaks at 4.06 eV. Of that relaxation, 0.43 eV is the correction for the cell's size, mostly for the ions' polarisation beyond it. The motion and its forces are only those within the cell. By the forces that set off that motion, the phonons' mean energy is 75 meV, and so the Huang–Rhys factor is 11. That makes the band 0.58 eV wide at half its height in the cold, and 0.61 eV at 300 K. The two states' parabolas cross 5.1 eV up, which is the classical barrier to capture without light. Any error in HSE06's gap passes into these energies.", "HSE06 often makes so wide a gap too narrow, by a few tenths of an eV or, in the widest, by over 2 eV, so levels may lie further from one edge or both than is given, and one just inside the true gap may be missed."]}, "run_times": {"this_property": ["Our DFT code, r²SCAN single point (28 atoms, 48 k-points): 16 s on 4 vCPUs (Intel Xeon 6975P-C).", "Our DFT code, HSE06 single point with band energies (28 atoms, 18 k-points, bands at 2 k-points): 70 s on 16 vCPUs (AMD EPYC).", "Our DFT code, r²SCAN single point with band energies (28 atoms, 75 k-points, bands at 4 k-points): 17 s on 4 vCPUs (AMD EPYC).", "Our DFT code, r²SCAN DFPT Γ-point phonons, permittivity and Born charges with their ground state (28 atoms, 48 k-points, further k-points of its own for the field's response): 5 s on one H100 GPU.", "pydefect, finite-size charge corrections, 15 runs: 2 to 3 s each on 4 vCPUs, summing to 32 s.", "Its runs, timed or not, include those on the perfect crystal, and the semilocal search for the defect's structures."]}}